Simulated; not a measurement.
{"material": "amorphous Zn₇₈Sn₂₂ oxide", "family": "amorphous oxide semiconductors", "design": {"base": "Zn", "second": "Sn", "second_percent": 22, "third": null, "third_percent": 0, "fourth": null, "fourth_percent": 0}, "nominal_atomic_percent": {"O": 54.95, "Sn": 9.91, "Zn": 35.14}, "method": "One cell of this glass, which learned potentials quenched from the melt and DFT then relaxed. One cell's values scatter about the glass's. Springs kept the hot anions from pairing. So fast a quench leaves more disorder than a real glass has, and the composition may really crystallise or unmix. VASP then calculated the cells in r²SCAN+rVV10 at one k-point, without spin. A cell counts as relaxed if no force is over 0.15 eV/Å. A learned potential proposes how the ions follow a strain or a field, and directions in which it slides are pinned. That can leave one cell's modulus a fifth too high. The moduli are Voigt's averages, an upper bound. Neighbours are counted within 1.32 times the cation's usual distance to its three nearest anions, and their means are over the cations. The mean bond length averages each kind of bond's median. The formation energy is from the elements' crystals and molecules, whose runs had their own cutoff and k-meshes, with no correction. The electrons' responses are plain r²SCAN's. ε∞ is from our DFT code, by perturbation theory on a 3×3×3 mesh, with the cells as VASP had relaxed them. The ions' part of κ is VASP's, with Born charges from a finite field at one k-point. The spectrum is VASP's, of independent electrons on a 3×3×3 mesh, with the empty bands raised by HSE06's shift. Tauc's line is fitted where α is 30,000 to 200,000 per cm, and no gap is given where it ends well below the cells' lowest transitions. The index is at 633 nm, from our DFT code's ε∞, with that spectrum's dispersion.", "check_against_measurements": {"summary": "Against measurements on dense films and bulk glasses of oxides and oxynitrides, this method's mean error, and its root-mean-square error in a change, were: density 1% low and 5% (45 cases); Young's modulus 18% low and 21% (29 cases); index 1% high and 3% (34 cases); dielectric constant κ 3% low and 37% (76 cases); Tauc gap 13% low and 23% (31 cases, and 1 with no value). Over amorphous materials of all sorts, they were 1% high and 2% for 50 bond lengths, and 1% high and 13% for 53 coordination numbers. No formation energy or thermal conductivity was compared. Those cases had ε∞ from VASP's finite field at one k-point, so the index and κ with our DFT code's ε∞ haven't been compared with measurements.", "properties": {"density": {"bar": "met", "least_change_taken_as_resolved": "12%"}, "Young's modulus": {"bar": "missed, with an error in a change of 21% (23% among films), against a bar of 11% and 64% for predicting no change", "least_change_taken_as_resolved": "26%"}, "refractive index": {"bar": "missed, with an error in a change of 4.1% among films, against a bar of 3.5% and 19% for predicting no change", "least_change_taken_as_resolved": "7%"}, "dielectric constant κ": {"bar": "missed, with an error in a change of 37% (45% among films), against a bar of 15% and 90% for predicting no change", "least_change_taken_as_resolved": "57%"}, "mean bond length": {"bar": "missed, with an error in a change of 2.7% among films, against a bar of 2% and 22% for predicting no change", "least_change_taken_as_resolved": "4%"}, "mean coordination number": {"bar": "missed, with an error in a change of 13% (15% among films), against a bar of 10% and 69% for predicting no change", "least_change_taken_as_resolved": "17%"}}}, "atoms_in_the_cell": {"O": 55, "Sn": 10, "Zn": 35}, "density_g_per_cm3": 5.938, "youngs_modulus_gpa": 107.888, "mean_coordination": 4.556, "mean_bond_length_angstrom": 2.017, "formation_energy_ev_per_atom": -1.618, "static_dielectric_constant": 12.66, "refractive_index": 2.143, "bulk_modulus_gpa": 116.373, "shear_modulus_gpa": 40.093, "electronic_dielectric_constant": 4.307, "hse06_gap_between_levels_at_gamma_ev": 2.317, "failures": [], "structure_from_the_learned_potential": {"cubic_cell_side_angstrom": 10.69, "positions_angstrom": {"O": [[7.929, 2.287, 10.392], [4.979, 0.097, 4.307], [4.738, 0.282, 1.597], [1.895, 0.506, 3.696], [8.033, 1.8, 7.203], [8.875, 9.686, 7.404], [8.815, 4.612, 8.047], [7.839, 1.538, 3.906], [8.737, 7.644, 1.311], [5.204, 5.534, 1.075], [5.382, 8.979, 7.242], [6.585, 10.643, 9.598], [8.555, 4.409, 5.189], [0.034, 7.002, 9.992], [3.308, 10.309, 9.437], [0.759, 5.594, 5.122], [7.773, 4.052, 2.175], [6.887, 6.925, 3.027], [0.188, 3.191, 3.508], [9.992, 1.436, 1.649], [7.67, 5.197, 10.479], [7.574, 9.426, 4.807], [1.33, 9.44, 1.039], [3.137, 7.404, 7.507], [5.603, 3.204, 9.523], [1.109, 5.257, 7.877], [0.833, 6.747, 2.211], [4.917, 2.978, 1.708], [0.221, 3.131, 6.569], [2.937, 0.221, 6.537], [10.647, 0.563, 5.612], [7.895, 7.893, 9.145], [3.27, 5.4, 3.633], [7.087, 6.66, 6.497], [5.486, 8.22, 0.28], [3.716, 8.359, 2.582], [0.192, 3.826, 10.208], [5.6, 2.953, 5.135], [2.907, 2.74, 5.209], [0.508, 1.3, 8.643], [2.728, 6.625, 10.528], [5.177, 1.415, 7.506], [2.968, 3.047, 8.631], [9.84, 9.924, 10.203], [9.902, 7.126, 7.058], [1.761, 8.199, 4.986], [9.098, 7.177, 4.332], [5.477, 5.941, 8.641], [1.092, 9.079, 8.49], [7.501, 10.032, 1.765], [4.922, 7.512, 4.989], [1.888, 4.183, 1.545], [4.058, 5.127, 6.524], [1.96, 1.382, 0.392], [9.987, 9.543, 3.357]], "Sn": [[1.044, 2.143, 4.92], [5.091, 6.91, 6.885], [9.993, 5.112, 6.503], [1.035, 3.293, 8.446], [9.844, 8.363, 8.698], [6.402, 3.844, 0.645], [8.233, 8.549, 3.067], [4.383, 1.438, 5.661], [6.782, 1.764, 8.739], [1.208, 10.52, 9.965]], "Zn": [[1.051, 5.524, 0.355], [6.343, 0.664, 2.817], [4.266, 4.273, 4.783], [4.464, 4.231, 8.254], [1.252, 4.955, 3.292], [7.021, 9.401, 8.129], [5.295, 7.347, 2.091], [3.673, 1.782, 0.98], [7.516, 2.792, 5.517], [9.015, 2.765, 2.895], [3.475, 1.246, 8.458], [0.713, 2.688, 1.15], [7.379, 8.615, 0.192], [4.64, 6.631, 10.205], [3.228, 7.299, 4.167], [0.49, 0.028, 2.371], [8.512, 8.092, 6.066], [3.728, 4.599, 1.883], [5.697, 9.239, 5.252], [7.528, 6.004, 8.549], [4.913, 10.023, 10.607], [2.395, 7.773, 1.359], [9.735, 0.807, 7.409], [7.513, 5.928, 4.644], [8.091, 5.873, 1.642], [1.74, 7.042, 8.87], [2.218, 5.982, 6.354], [0.276, 7.428, 4.092], [9.012, 0.155, 4.567], [8.672, 0.545, 0.507], [3.322, 9.312, 7.665], [9.009, 3.924, 9.831], [3.505, 10.269, 2.957], [1.527, 9.993, 5.376], [10.548, 8.097, 0.949]]}}, "structure_relaxed_by_dft": {"cubic_cell_side_angstrom": 10.679, "positions_angstrom": {"O": [[7.914, 2.277, 10.401], [4.965, 0.105, 4.307], [4.725, 0.292, 1.599], [1.89, 0.532, 3.684], [8.023, 1.794, 7.21], [8.869, 9.676, 7.384], [8.806, 4.592, 8.031], [7.827, 1.539, 3.909], [8.723, 7.651, 1.301], [5.204, 5.526, 1.061], [5.372, 8.963, 7.225], [6.584, 10.614, 9.597], [8.559, 4.389, 5.174], [0.026, 6.998, 9.977], [3.301, 10.283, 9.424], [0.771, 5.591, 5.119], [7.774, 4.063, 2.185], [6.877, 6.916, 3.019], [0.188, 3.203, 3.497], [9.981, 1.427, 1.66], [7.664, 5.184, 10.464], [7.564, 9.417, 4.8], [1.342, 9.429, 1.038], [3.135, 7.386, 7.487], [5.583, 3.185, 9.536], [1.111, 5.25, 7.882], [0.823, 6.737, 2.202], [4.928, 2.973, 1.744], [0.226, 3.13, 6.56], [2.93, 0.235, 6.539], [10.632, 0.577, 5.605], [7.886, 7.886, 9.131], [3.272, 5.402, 3.615], [7.084, 6.641, 6.484], [5.472, 8.213, 0.279], [3.71, 8.355, 2.584], [0.188, 3.819, 10.208], [5.603, 2.952, 5.135], [2.91, 2.747, 5.197], [0.505, 1.297, 8.64], [2.728, 6.611, 10.511], [5.179, 1.41, 7.508], [2.962, 3.043, 8.605], [9.836, 9.911, 10.195], [9.889, 7.112, 7.045], [1.755, 8.218, 4.969], [9.085, 7.16, 4.321], [5.481, 5.929, 8.628], [1.091, 9.068, 8.474], [7.487, 10.028, 1.771], [4.916, 7.493, 4.978], [1.891, 4.17, 1.536], [4.069, 5.108, 6.513], [1.957, 1.389, 0.382], [9.979, 9.523, 3.365]], "Sn": [[1.045, 2.154, 4.913], [5.091, 6.893, 6.874], [9.985, 5.105, 6.49], [1.028, 3.286, 8.444], [9.832, 8.354, 8.677], [6.399, 3.838, 0.661], [8.219, 8.538, 3.062], [4.382, 1.446, 5.665], [6.773, 1.753, 8.748], [1.214, 10.507, 9.954]], "Zn": [[1.039, 5.515, 0.346], [6.325, 0.683, 2.819], [4.268, 4.27, 4.758], [4.466, 4.219, 8.251], [1.254, 4.955, 3.285], [7.01, 9.388, 8.107], [5.281, 7.333, 2.092], [3.661, 1.8, 1.0], [7.515, 2.782, 5.526], [9.005, 2.774, 2.906], [3.477, 1.242, 8.462], [0.703, 2.68, 1.16], [7.361, 8.629, 0.182], [4.643, 6.63, 10.181], [3.212, 7.296, 4.167], [0.49, 0.017, 2.374], [8.495, 8.081, 6.051], [3.723, 4.604, 1.862], [5.683, 9.229, 5.231], [7.526, 5.994, 8.539], [4.894, 10.013, 10.607], [2.399, 7.757, 1.355], [9.728, 0.811, 7.401], [7.501, 5.901, 4.622], [8.086, 5.88, 1.619], [1.741, 7.037, 8.854], [2.232, 5.93, 6.359], [0.273, 7.432, 4.089], [9.001, 0.159, 4.566], [8.66, 0.537, 0.523], [3.319, 9.294, 7.645], [8.999, 3.909, 9.822], [3.494, 10.261, 2.958], [1.525, 10.004, 5.376], [10.532, 8.103, 0.942]]}}, "run_times": ["melt and quench on the learned potential PET-MAD-S 1.6, 6 runs (100 to 102 atoms): 8,279 to 12,501 s each on 4 vCPUs (AMD EPYC).", "r²SCAN response to a field in our DFT code, 4 runs (100 to 102 atoms): 27 to 28 s each on one H100."]}